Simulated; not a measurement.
{"formula": "MgZn2F6", "space_group": "P-31m", "property": "refractive index and optical absorption", "method": {"name": "r²SCAN by independent particles, moved to HSE06's gap, without excitons, local fields, phonons or spin–orbit coupling", "program": "dft", "known_error": "In our tests on 54 crystals with direct gaps over 1.2 eV, it missed the refractive index measured below the gap by 3% on average, while Abbe numbers were about a quarter too high, and absorption near the edge was often only half the measured."}, "notes": ["The onsets rest on HSE06's gap, which is too narrow in such halides, and leave out excitons, which lower a real edge and so take back part of that error. In our tests on five, that gap lay from 1.5 eV under the measured edge of absorption to 0.3 above it.", "The remaining notes are on the crystal's structure and ground state.", "The gap of a halide in r²SCAN is typically 25 to 35% too narrow, by our tests."], "values": {"refractive_index_at_long_wavelengths": 1.46, "electronic_permittivity": 2.15, "refractive_index_at_589_nm": 1.47, "refractive_index_at_589_nm_by_polarisation": {"across c": 1.48, "along c": 1.46}, "birefringence_at_long_wavelengths": 0.021, "birefringence_at_589_nm": 0.021, "abbe_number": 100, "onset_of_direct_absorption_at_1_per_μm_eV": 7.84, "onset_above_band_gap_eV": 0.77, "onset_of_direct_absorption_at_10_per_μm_eV": 8.71, "direct_absorption_at_589_nm_per_μm": 0, "efficiency_of_an_ideal_solar_cell_0.5_μm_thick_by_direct_absorption_percent": 0.0}, "structure": {"cell": {"a": 5.097, "c": 4.436}, "sites": [["Mg", "1a", 0, 0, 0], ["Zn", "2d", "1/3", "2/3", 0.5], ["F", "6k", 0.3277, 0, 0.2547]], "relaxed_in": "r²SCAN", "starting_structure": "a calculated one, made by putting other elements into a structure from the Materials Project or the Crystallography Open Database and relaxing it with the learned potential PET-OMat"}, "ground_state": {"method": "r²SCAN", "program": "dft", "energy_above_hull_meV_per_atom": 32, "magnetic_order": "none"}, "notes_on_the_results": {"notes": ["Every transition is moved up by 1.81 eV, which makes the least direct gap 7.46 eV, as in HSE06. The band gap in HSE06 is 7.07 eV, and without phonons nothing is absorbed between the two.", "The transition across r²SCAN's least direct gap, at Γ, is forbidden or nearly so: its Kane energy 2|p|²/m is under 0.01 eV. The first transition at that point whose mean Kane energy is 1 eV or more lies 0.60 eV higher.", "Direct absorption that is under 1 per μm, but can still matter in a thick piece, begins at the least direct gap of 7.46 eV.", "Some polarisation reaches 1 per μm at 7.82 eV, and at 7.90 eV all of them do, a spread of 0.09 eV. By axis, it is first reached at 7.82 eV across c and 7.90 eV along c.", "The remaining notes are on the crystal's structure and ground state.", "Another structure of this formula, one from Alexandria in space group P4_2/mnm, lies 30 meV per atom below the crystal."]}, "run_times": {"this_property": ["HSE06 single point with band energies (9 atoms, 80 k-points, bands at 4 k-points): 11 s on 16 vCPUs (AMD EPYC).", "r²SCAN single point with independent-particle optics (9 atoms, 192 k-points, 64 bands, k·p interpolation between the k-points): 31 s on 4 vCPUs (Intel Xeon).", "r²SCAN single point with independent-particle optics (9 atoms, 192 k-points, 1 k-point for the optics, 18 empty bands): 8 s on 4 vCPUs (Intel Xeon).", "Together these used 5.5 vCPU-minutes."]}}